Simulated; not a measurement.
{"formula": "La8Sn2Ge", "space_group": "C2/m", "property": "magnetic ground state among collinear orders", "method": {"name": "r²SCAN", "program": "dft", "known_error": "On metals with no moment on V to Ni or in an f shell in our tests, it told rightly whether a magnet has a net moment or is an antiferromagnet in 4 of 7, gave moments to 7 of 18 that have no magnetic order, and made weak magnets' moments several times too large. Its competing phases and elements may have used any of our builds. Put on one zero, their energies agreed within 0.13 meV per atom in nine of ten, but about one magnetic run in fifty ended in another state."}, "notes": ["The moments are spins alone, and a site's is that within a sphere whose radius is about 0.4 of its atom's shortest bond.", "A label such as La2 counts that element's sites, in the structure's order.", "The values with spin–orbit coupling rest on a further run, with no atom moved and the spins started along c. All the others leave it out.", "The polarisation is averaged over about 0.1 eV."], "caution": "Some of these results are doubtful; see the notes after them.", "structure": {"cell": {"a": 19.76, "b": 5.391, "c": 7.048, "beta": 108.12}, "sites": [["La", "4i", 0.0855, 0, 0.4608], ["La", "4i", 0.1534, 0, 0.9942], ["La", "4i", 0.2791, 0, 0.6935], ["La", "4i", 0.4998, 0, 0.2305], ["Sn", "4i", 0.3313, 0, 0.2718], ["Ge", "2a", 0, 0, 0]], "relaxed_in": "r²SCAN", "starting_structure": "a calculated one from the Alexandria database"}, "values": {"magnetic_order": "ferromagnetic", "kind_of_order_is_decided_in_this_method": false, "net_moment_μB_per_formula_unit": 1.05, "magnetisation_T": 0.034, "site_moments_μB": {"La2": 0.05, "La3": 0.18}, "spin_polarisation_at_fermi_level_percent": 11, "with_spin_orbit": {"sizes_of_spin_moments_μB": {"La": {"from": 0.04, "to": 0.18}}, "net_spin_moment_μB_per_formula_unit": 1.18}, "without_it_on_the_same_k_points": {"sizes_of_spin_moments_μB": {"La": {"from": 0.04, "to": 0.18}}, "net_spin_moment_μB_per_formula_unit": 1.18}, "list_of_orders": [{"order": "spins opposed in none of the La3–La3 pairs at 5.51 Å and all at 8.45 Å", "energy_meV_per_magnetic_atom": -0.6}, {"order": "parallel spins", "energy_meV_per_magnetic_atom": 0}, {"order": "spins opposed in all of the La3–La3 pairs at 5.51 Å and none at 8.45 Å", "energy_meV_per_magnetic_atom": 3.9}, {"order": "no moments", "energy_meV_per_magnetic_atom": 5.6}]}, "ground_state": {"method": "r²SCAN", "program": "dft", "energy_above_hull_meV_per_atom": 84}, "notes_on_the_results": {"notes": ["By their coarse meshes of k-points, the list's energies can be several meV off.", "The magnetic order is undecided, since the lowest states are too close to rank with confidence. One of them has opposed spins and no net moment, and the values are for another. DFT often gives a metal weak moments that the real one lacks, so this one's may not be real.", "This is the lowest state found from 13 collinear starts. The list's distances and energies, per magnetic atom, are from rougher runs with fewer k-points, on the structure relaxed from parallel spins. With the full k-points, and relaxed only where that promised a gain, the best other state lies 0.8 meV per magnetic atom higher. The atoms that count as magnetic here are 1/4 of the La."]}}